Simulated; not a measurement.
{"formula": "BS", "space_group": "R3m", "property": "refractive index and optical absorption", "method": {"name": "r²SCAN+rVV10 by independent particles, moved to HSE06's gap, without excitons, local fields, phonons or spin–orbit coupling", "program": "dft", "known_error": "In our tests on 54 crystals with direct gaps over 1.2 eV, it missed the refractive index measured below the gap by 3% on average, while Abbe numbers were about a quarter too high, and absorption near the edge was often only half the measured."}, "notes": ["Local fields would lower the index and the absorption most for light polarised perpendicular to its layers. In our tests on four layered semiconductors, that index less the one within the layers was 0.2 to 0.6 too high, so a large birefringence may be half the real one, and a small one many times too small or of the wrong sign.", "The onsets share the error of HSE06's gap. In our tests on 150 semiconductors to which it gave 1 to 4 eV, HSE06 missed the measured gap by 0.3 eV on average, and was up to about 1 eV too narrow in ionic ones.", "Coordinates of k are in the reciprocal axes of the conventional cell.", "The remaining notes are on the crystal's structure and ground state.", "The gap in r²SCAN+rVV10 is typically 20 to 30% too narrow, by our tests."], "values": {"refractive_index_at_long_wavelengths": 2.4, "electronic_permittivity": 5.74, "refractive_index_at_589_nm": 2.47, "refractive_index_at_589_nm_by_polarisation": {"across c": 2.59, "along c": 2.2}, "birefringence_at_long_wavelengths": 0.361, "birefringence_at_589_nm": 0.395, "abbe_number": 28, "onset_of_direct_absorption_at_1_per_μm_eV": 4.25, "onset_above_band_gap_eV": 1.3, "onset_of_direct_absorption_at_10_per_μm_eV": 4.74, "direct_absorption_at_589_nm_per_μm": 0, "efficiency_of_an_ideal_solar_cell_0.5_μm_thick_by_direct_absorption_percent": 0.0}, "structure": {"cell": {"a": 3.035, "c": 20.69}, "sites": [["B", "3a", 0, 0, 0], ["B", "3a", 0, 0, 0.0833], ["S", "3a", 0, 0, 0.2925], ["S", "3a", 0, 0, 0.4575]], "relaxed_in": "r²SCAN+rVV10", "starting_structure": "a calculated one from the Alexandria database"}, "ground_state": {"method": "r²SCAN+rVV10", "program": "dft", "energy_above_hull_meV_per_atom": 10, "magnetic_order": "none"}, "notes_on_the_results": {"notes": ["Every transition is moved up by 0.82 eV, which makes the least direct gap 4.24 eV, as in HSE06. The band gap in HSE06 is 2.94 eV, and without phonons nothing is absorbed between the two.", "The transition across r²SCAN+rVV10's least direct gap, at a point near k = (0, 0.14, 1.49), is weak: its Kane energy 2|p|²/m is 0.60 eV, as a mean over polarisations (0.90 across c and 0.00 along c). The first transition at that point whose mean Kane energy is 1 eV or more lies 1.21 eV higher.", "Some polarisation reaches 1 per μm at 4.24 eV, and at 4.33 eV all of them do, a spread of 0.09 eV. By axis, it is first reached at 4.24 eV across c and 4.33 eV along c.", "Up to 11 eV, the mean ε₂, smoothed by 0.1 eV, has peaks of 10 at 6.8 eV and 25 at 7.7 eV.", "Sunlight (AM1.5G) offers 2.2 mA/cm² above the band gap of 2.94 eV, of which a film 500 nm thick on a mirror, with no reflection at its front, absorbs 0.0 by direct transitions. With only the radiative loss of a perfect absorber with that gap, a film's efficiency would be 0.0%. With so indirect a gap a real film also absorbs with a phonon's help, as silicon does, and could be far more efficient.", "The remaining notes are on the crystal's structure and ground state.", "The crystal's relaxation began in space group Cm with 4 atoms in the primitive cell, and ended within 0.03 Å of the higher symmetry of space group R3m.", "The crystal lies 10 meV per atom above another structure of this formula, one from our own calculations in space group C2/m."]}, "run_times": {"this_property": ["HSE06 single point with band energies, 2 runs (4 atoms, 192 k-points): 9 s (bands at 1 k-point) and 10 s (bands at 7 k-points) on 16 vCPUs (AMD EPYC).", "r²SCAN+rVV10 single point with independent-particle optics (4 atoms, 288 k-points, 144-point k-mesh for the optics, 22 bands, k·p interpolation between the k-points): 19 s on 4 vCPUs (AMD EPYC).", "r²SCAN+rVV10 single point with independent-particle optics (4 atoms, 288 k-points, 1 k-point for the optics, 8 empty bands): 11 s on 4 vCPUs (AMD EPYC).", "Together these used 7.1 vCPU-minutes."]}}